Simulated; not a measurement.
{"formula": "AgIn2AsS2", "space_group": "I-4m2", "property": "self-trapping of a carrier as a small polaron", "of": {"carrier": "electron"}, "method": {"name": "r²SCAN+rVV10 supercell at one k-point, searched from several distortions in PBEsol, with the carrier's self-interaction avoided by taking its energy from an orbital of the distorted, neutral cell and its forces from a run with a twentieth of it", "program": "VASP 6.6.1, with our DFT code for the permittivities", "known_error": "In 34 cases in oxides and halides, of which only three were free holes, it agreed with measurement on whether a carrier traps itself."}, "notes": ["A starting distortion around a single atom was calculated for In, and for no other element.", "The remaining notes are on the crystal's structure and ground state.", "r²SCAN+rVV10 puts Cu's and Ag's filled d levels too high, so such a compound's gap is typically 0.6 to 1.1 eV too narrow, and can close."], "values": {"trapping_energy_eV": 0.0}, "structure": {"cell": {"a": 4.153, "c": 17.762}, "sites": [["Ag", "2a", 0, 0, 0], ["In", "4e", 0, 0, 0.3378], ["As", "2c", 0, 0.5, 0.25], ["S", "4f", 0, 0.5, 0.5826]], "relaxed_in": "r²SCAN+rVV10", "starting_structure": "a calculated one, made by putting other elements into a structure from the Materials Project or the Crystallography Open Database and relaxing it with the learned potential PET-OMat"}, "ground_state": {"method": "r²SCAN+rVV10", "program": "our DFT code", "energy_above_hull_meV_per_atom": 54, "magnetic_order": "none"}, "notes_on_the_results": {"notes": ["The supercell has 54 atoms, and its images lie 12.5 Å apart. In that cell, at one mean-value k-point, away from Γ, VASP relaxed two starting distortions with PBEsol, in which none bound the electron, and then the likeliest of them with r²SCAN+rVV10. In r²SCAN+rVV10, at that k-point, the undistorted cell's lowest empty orbital is 41% on In, 40% on S, 12% on As and 7% on Ag, counting only what lies within spheres about the atoms, which would miss much of it if it is s-like.", "No self-trapped electron was found. From the likeliest starting structure it spread too far to count as localised in both functionals, even when the forces that it exerts on the atoms were artificially increased. So the trapping energy is given as 0. A large polaron, wider than the cell, isn't ruled out."]}, "run_times": {"this_property": ["Our DFT code, r²SCAN single point, 2 runs (6 atoms): 6 s (64 k-points) and 10 s (243 k-points) on 4 vCPUs (Intel Xeon).", "Our DFT code, r²SCAN single point with band energies, 3 runs (6 atoms, 144 k-points): from 9 s (bands at 3 k-points) to 32 s (bands at 87 k-points) on 4 vCPUs, summing to 57 s.", "Our DFT code, r²SCAN DFPT permittivity and Born charges with their ground state (6 atoms, 64 k-points): 3.4 min on 4 vCPUs (AMD EPYC).", "Our DFT code, r²SCAN DFPT Γ-point phonons with their ground state (6 atoms, 64 k-points): 12 min on 4 vCPUs (AMD EPYC)."]}}